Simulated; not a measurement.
{"formula": "Rb2SeBr4Cl2", "space_group": "I4/mmm", "property": "refractive index and optical absorption", "method": {"name": "r²SCAN+rVV10 by independent particles, moved to HSE06's gap, without excitons, local fields, phonons or spin–orbit coupling", "program": "dft", "known_error": "In our tests on 54 crystals with direct gaps over 1.2 eV, it missed the refractive index measured below the gap by 3% on average, while Abbe numbers were about a quarter too high, and absorption near the edge was often only half the measured."}, "notes": ["The onsets share the error of HSE06's gap. In our tests on 150 semiconductors to which it gave 1 to 4 eV, HSE06 missed the measured gap by 0.3 eV on average, and was up to about 1 eV too narrow in ionic ones.", "Coordinates of k are in the reciprocal axes of the conventional cell.", "The remaining notes are on the crystal's structure and ground state.", "The gap of a halide in r²SCAN+rVV10 is typically 25 to 35% too narrow, by our tests."], "caution": "Some of these results are doubtful; see the notes after them.", "values": {"refractive_index_at_long_wavelengths": 2.25, "electronic_permittivity": 5.07, "refractive_index_at_589_nm": 2.5, "refractive_index_at_589_nm_by_polarisation": {"across c": 2.62, "along c": 2.25}, "birefringence_at_long_wavelengths": 0.212, "birefringence_at_589_nm": 0.361, "abbe_number": null, "onset_of_direct_absorption_at_1_per_μm_eV": 2.85, "onset_above_band_gap_eV": 0.41, "onset_of_direct_absorption_at_10_per_μm_eV": 2.9, "direct_absorption_at_589_nm_per_μm": 0, "efficiency_of_an_ideal_solar_cell_0.5_μm_thick_by_direct_absorption_percent": 5.3}, "structure": {"cell": {"a": 7.32, "c": 10.201}, "sites": [["Rb", "4d", 0, 0.5, 0.25], ["Se", "2a", 0, 0, 0], ["Br", "8h", 0.2489, 0.2489, 0], ["Cl", "4e", 0, 0, 0.2369]], "relaxed_in": "r²SCAN+rVV10", "starting_structure": "a calculated one, made by putting other elements into a structure from the Materials Project or the Crystallography Open Database and relaxing it with the learned potential PET-OMat"}, "ground_state": {"method": "r²SCAN+rVV10", "program": "dft", "energy_above_hull_meV_per_atom": 4, "magnetic_order": "none"}, "notes_on_the_results": {"notes": ["Every transition is moved up by 0.51 eV, which makes the least direct gap 2.85 eV, as in HSE06. The band gap in HSE06 is 2.44 eV, and without phonons nothing is absorbed between the two.", "The transition across r²SCAN+rVV10's least direct gap, at the zone-boundary point k = (0.5, 0, 0.5), is allowed: its Kane energy 2|p|²/m is 3.07 eV, as a mean over polarisations (4.3 across c and 0.68 along c). That is summed over the 2 transitions within about 0.03 eV of the lowest.", "The polarisations' onsets lie close together: their spread, from where one reaches 1 per μm to where all do, is 0.01 eV.", "Up to 10 eV, the mean ε₂, smoothed by 0.1 eV, has peaks of 7.3 at 3.3 eV, 8.8 at 4.2 eV and 5.1 at 9.3 eV.", "The mean index rises by 0.3028 from 656 to 486 nm, for an Abbe number of 5.0, which doesn't count, since with phonons the crystal would absorb some of that light across its indirect gap.", "Sunlight (AM1.5G) offers 6.9 mA/cm² above the band gap of 2.44 eV, of which a film 500 nm thick on a mirror, with no reflection at its front, absorbs 2.7 by direct transitions. With only the radiative loss of a perfect absorber with that gap, a film's efficiency would be 5.3%. With so indirect a gap a real film also absorbs with a phonon's help, as silicon does, and could be far more efficient.", "Spin–orbit coupling, which is left out, narrows the band gap by 0.06 eV, and may move the onsets by as much.", "The remaining notes are on the crystal's structure and ground state.", "The crystal's relaxation began in space group I4/m with 9 atoms in the primitive cell, and ended within 0.03 Å of the higher symmetry of space group I4/mmm."]}, "run_times": {"this_property": ["HSE06 single point with band energies (9 atoms, 75 k-points, bands at 5 k-points): 18 s on 16 vCPUs (AMD EPYC).", "r²SCAN+rVV10 single point with independent-particle optics (9 atoms, 75 k-points, 87 bands, k·p interpolation between the k-points): 31 s on 4 vCPUs (Intel Xeon).", "r²SCAN+rVV10 single point with independent-particle optics (9 atoms, 75 k-points, 1 k-point for the optics, 18 empty bands): 15 s on 4 vCPUs (AMD EPYC).", "Together these used 7.9 vCPU-minutes."]}}